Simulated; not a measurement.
{"formula": "C8H6ClNO4", "space_group": "P-1", "property": "orbital make-up of the electronic states", "method": {"name": "r²SCAN+rVV10, with Löwdin's projections of the states", "program": "our DFT code", "known_error": "In our tests on 61 crystals, our DFT code and VASP agreed within 0.05 eV on a centre and 1 point on a share nine times in ten, but another choice of orbitals often changes a share by 10 to 60% of itself, and typically moves a centre by 0.1 eV, or by 0.3 for an early metal's d and 0.7 for a metal's p."}, "notes": ["Our DFT code projects the states on free atoms' orbitals, made orthogonal by Löwdin's method, and our own script averages over energy, so counts and shares are approximate.", "A shell's centre is the mean energy of the middle 80% of its filled states, over all its element's atoms, and its marks are the means around their 10% and 90% points. Its count includes its share of the bonds, so a formally empty shell has one too.", "What a shell has below the lowest energy that is counted, as in the 2s bands of N, O and F, is left out, so its count can be short.", "Energies are from the valence-band top, and states are counted down to −12 eV. A shell may have gaps between its marks, so its centre is a mean and needn't be a level. Weight in a distant band can pull a mark far out, and the centre too.", "The shares of the highest filled and the lowest empty state are means over any states that are degenerate with them. Those within 0.3 eV can differ, since a flatter band nearby can outweigh that state.", "The rest of the states lies in shells that aren't named, such as most elements' outer s, or in no orbital, as between the atoms.", "The remaining notes are on the crystal's structure and ground state.", "In a crystal of molecules, the gap in r²SCAN+rVV10 was typically 35 to 45% narrower than by G₀W₀ in our tests."], "structure": {"cell": {"a": 7.151, "b": 7.137, "c": 9.527, "alpha": 96.97, "beta": 95.94, "gamma": 119.22}, "sites": [["C", "2i", 0.0614, 0.3081, 0.1984], ["C", "2i", 0.1131, 0.7228, 0.9167], ["C", "2i", 0.1158, 0.8033, 0.0576], ["C", "2i", 0.2056, 0.4143, 0.4461], ["C", "2i", 0.2756, 0.6774, 0.8867], ["C", "2i", 0.2832, 0.844, 0.1663], ["C", "2i", 0.4391, 0.713, 0.9962], ["C", "2i", 0.4462, 0.7986, 0.1371], ["H", "2i", -0.008, 0.8403, 0.0832], ["H", "2i", 0.1669, 0.4784, 0.5409], ["H", "2i", 0.1885, 0.2553, 0.4518], ["H", "2i", 0.2759, 0.616, 0.7773], ["H", "2i", 0.3693, 0.529, 0.4316], ["H", "2i", 0.4337, 0.3195, 0.028], ["O", "2i", 0.0474, 0.39, 0.3273], ["O", "2i", 0.1126, 0.8777, 0.3513], ["O", "2i", 0.2008, 0.2626, 0.1777], ["O", "2i", 0.4617, 0.0978, 0.3775], ["N", "2i", 0.287, 0.9465, 0.3101], ["Cl", "2i", 0.3479, 0.1638, 0.7319]], "relaxed_in": "r²SCAN+rVV10", "starting_structure": "a measured one from the Crystallography Open Database"}, "values": {"filled_shells": {"C 2p": {"electrons_per_atom": 2.7, "centre_eV": -4.5, "lower_mark_eV": -9.0, "upper_mark_eV": -0.6}, "H 1s": {"electrons_per_atom": 0.7, "centre_eV": -4.91, "lower_mark_eV": -9.5, "upper_mark_eV": -2.0}, "O 2p": {"electrons_per_atom": 4.4, "centre_eV": -3.02, "lower_mark_eV": -7.4, "upper_mark_eV": -0.4}, "N 2p": {"electrons_per_atom": 1.9, "centre_eV": -7.27, "lower_mark_eV": -9.6, "upper_mark_eV": -5.8}, "Cl 3p": {"electrons_per_atom": 5.0, "centre_eV": -2.54, "lower_mark_eV": -6.1, "upper_mark_eV": -0.4}}, "shares_within_0.3_eV_of_the_valence_band_top_percent": {"C 2p": 58, "O 2p": 24, "Cl 3p": 17, "the rest": 1}, "shares_within_0.3_eV_of_the_conduction_band_bottom_percent": {"O 2p": 44, "N 2p": 26, "C 2p": 26, "Cl 3p": 1, "the rest": 3}, "shares_of_the_highest_filled_state_percent": {"C 2p": 73, "O 2p": 13, "Cl 3p": 12, "H 1s": 1, "the rest": 1}, "shares_of_the_lowest_empty_state_percent": {"O 2p": 43, "C 2p": 27, "N 2p": 26, "Cl 3p": 1, "the rest": 3}}, "ground_state": {"method": "r²SCAN+rVV10", "program": "our DFT code", "energy_above_hull_meV_per_atom": 428, "magnetic_order": "none"}, "notes_on_the_results": {"notes": ["The remaining notes are on the crystal's structure and ground state.", "Its volume ends 9% smaller than in the measured structure from which it began. The calculation leaves out thermal and zero-point expansion."]}, "run_times": {"this_property": ["Our DFT code, r²SCAN+rVV10 single point with density of states (40 atoms, 48 k-points, 486-point k-mesh for the density of states): 55 s on 16 vCPUs (AMD EPYC)."]}}